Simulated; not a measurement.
{"formula": "Ba2HBr2F", "space_group": "P-4m2", "property": "relaxed structure and formation energy", "method": {"name": "r²SCAN+rVV10", "program": "dft"}, "notes": ["A learned potential took the relaxation's first steps, and DFT finished it. No distortion of lower symmetry was looked for, except any that an order of spins or orbitals brings, so the crystal may be unstable against one.", "The hull is built from a list of measured and predicted phases of these elements, in the same method. Most of those were relaxed by a learned potential and then loosely by DFT, which in a few left the potential's cell as it was.", "The formation energy is relative to bcc Ba, H₂ molecules, solid Br₂ and F₂ molecules.", "Our list of phases has no other structure of this formula, so none was compared.", "The gap of a halide in r²SCAN+rVV10 is typically 25 to 35% too narrow, by our tests."], "structure": {"cell": {"a": 4.508, "c": 7.333}, "sites": [["Ba", "2g", 0, 0.5, 0.1921], ["H", "1a", 0, 0, 0], ["Br", "2g", 0, 0.5, 0.6541], ["F", "1b", 0.5, 0.5, 0]], "relaxed_in": "r²SCAN+rVV10", "before_relaxation": {"source": "a calculated one from the Open Quantum Materials Database", "space_group": "P-4m2", "cell": {"a": 4.525, "c": 7.436}, "sites": [["Ba", "2g", 0, 0.5, 0.1934], ["H", "1a", 0, 0, 0], ["Br", "2g", 0, 0.5, 0.6513], ["F", "1b", 0.5, 0.5, 0]]}}, "values": {"formation_energy_eV_per_atom": -2.586, "energy_above_hull_meV_per_atom": 0, "cohesive_energy_eV_per_atom": 4.36, "band_gap_eV": 4.23, "gap_is_direct": true, "least_direct_gap_eV": 4.23, "density_g_per_cm3": 5.06, "volume_Å3_per_atom": 24.84, "magnetic_order": "none", "dimensions_of_bonding": 3, "is_polar": false, "nearest_neighbours_Å": {"Ba–F": 2.66, "Ba–H": 2.66, "Ba–Br": 3.38}, "neighbours": {"Ba": "2 H at 2.66 Å, 2 F at 2.66 Å (F–Ba–F 116°) and 5 Br (4 at 3.38 and 1 at 3.39 Å) [1 more Br at 3.94 Å]", "H": "4 Ba at 2.66 Å", "Br": "5 Ba (4 at 3.38 and 1 at 3.39 Å)", "F": "4 Ba at 2.66 Å"}, "lowest_mixture_of_other_formulas": [{"formula": "BaBrF", "space_group": "P4/nmm", "share_of_atoms": 0.5, "formation_energy_eV_per_atom": -3.477, "structure_is_from": "the Materials Project"}, {"formula": "BaHBr", "space_group": "P4/nmm", "share_of_atoms": 0.5, "formation_energy_eV_per_atom": -1.693, "structure_is_from": "the Materials Project"}], "energy_above_that_mixture_meV_per_atom": -1}, "notes_on_the_results": {"notes": ["Through its 2 H, 5 Br and 2 F, Ba shares faces with 4 Ba, edges with 8 Ba, and corners with 4 Ba.", "No moments survive from a start with parallel spins.", "The band gap is direct, at Z."], "on_the_method": {"known_error": "On compounds with a large volume per atom in our tests, it missed measured formation enthalpies by 0.06 eV per atom and volumes by 1.7% on average. Its competing phases and elements may have used any of our builds. Put on one zero, their energies agreed within 0.13 meV per atom in nine of ten, but about one magnetic run in fifty ended in another state."}}, "run_times": {"relaxation_and_ground_state": ["The learned potential PET-MAD, first guess at the structure, which DFT may not use (6 atoms): 11 s on 4 vCPUs (AMD EPYC).", "r²SCAN+rVV10 single point, 2 runs (6 atoms): 11 s (256 k-points) and 12 s (75 k-points, spin-polarised) on 4 vCPUs (Intel Xeon).", "r²SCAN+rVV10 relaxation (6 atoms, 75 k-points, 5 steps): 6 s on 4 vCPUs (AMD EPYC).", "r²SCAN+rVV10 single point with band energies, 2 runs (6 atoms, 64 k-points): 6 s (bands at 63 k-points) and 8 s (bands at 13 k-points) on 4 vCPUs.", "Together these used 3.6 vCPU-minutes."]}}